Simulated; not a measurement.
{"series": "A metal's adatom takes a ligand from the terrace and desorbs (the metal and its face: Ru on Ru(0001); the element that it takes: Cl; its other ligands, which are O atoms: 1; the atoms of that element on the cell's terrace: 1)", "what_changes": "the atoms of that element that it already has", "about": "These values are gathered from the members' own records, and the series may have further members that aren't given here. A pair of members is compared in the methods that have both. The methods disagree on it if two put it in opposite orders, each by more than any stated margin, and it's otherwise too close to tell if one is within that margin. Signs are counted likewise. A percentage is null where the mean size is within the margin. Agreement between methods doesn't show that they're right.", "quantities": [{"quantity": "the barrier to the ligand's uptake, from the lowest earlier minimum, in eV", "methods_and_checks": ["Plane-wave PAW DFT on slabs in the DFT code, with no zero-point terms. A learned potential proposed the structures, r²SCAN+rVV10 converged them, and any other method is a single point on those. This sort of step hasn't been checked against measurements. In a related check of 14 measured bonds of H, O, Cl and I atoms to metals, r²SCAN+rVV10 overbound by a mean 12% (28% in the four with a halogen), where RPBE erred by 5%. RPBE has no dispersion term, so can put a state that dispersion binds, as it does a large adsorbed molecule, far too high. The methods' agreement is therefore also counted without it. Each member's path starts from just one arrangement. So a difference of several tenths of an eV, or as much as a barrier itself, may only reflect the side from which the ligand comes, or a missed path."], "agreement": {"margin": 0.03, "all methods but RPBE": {"on_each_pair's_order": {"agree": 1, "disagree": 0}}, "all methods": {"on_each_pair's_order": {"agree": 1, "disagree": 0}}, "rev-vdW-DF2 against r²SCAN+rVV10": {"on_each_pair's_order": {"agree": 1, "disagree": 0}, "mean_difference": -0.05, "mean_absolute_difference_as_percent_of_the_mean_size": 7.5}, "RPBE against r²SCAN+rVV10": {"on_each_pair's_order": {"agree": 1, "disagree": 0}, "mean_difference": -0.16, "mean_absolute_difference_as_percent_of_the_mean_size": 23.9}}}, {"quantity": "the reaction energy of the ligand's uptake, to the lowest adsorbed product found, in eV"}, {"quantity": "the desorption energy of the lowest adsorbed product found, in eV"}, {"quantity": "the reaction energy, to the product in the gas, in eV", "methods_and_checks": ["Plane-wave PAW DFT on slabs in the DFT code, with no zero-point terms. A learned potential proposed the structures, r²SCAN+rVV10 converged them, and any other method is a single point on those. This sort of step hasn't been checked against measurements. In a related check of 14 measured bonds of H, O, Cl and I atoms to metals, r²SCAN+rVV10 overbound by a mean 12% (28% in the four with a halogen), where RPBE erred by 5%. RPBE has no dispersion term, so can put a state that dispersion binds, as it does a large adsorbed molecule, far too high. The methods' agreement is therefore also counted without it."], "agreement": {"margin": 0.03, "all methods but RPBE": {"on_each_pair's_order": {"agree": 3, "disagree": 0}}, "all methods": {"on_each_pair's_order": {"agree": 2, "disagree": 1}}, "rev-vdW-DF2 against r²SCAN+rVV10": {"on_each_pair's_order": {"agree": 3, "disagree": 0}, "mean_difference": -0.35, "mean_absolute_difference_as_percent_of_the_mean_size": 5.8}, "RPBE against r²SCAN+rVV10": {"on_each_pair's_order": {"agree": 2, "disagree": 1}, "mean_difference": -2.16, "mean_absolute_difference_as_percent_of_the_mean_size": 35.7}}}]}